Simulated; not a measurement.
{"formula": "Zr4SiAs", "space_group": "P4/mcc", "property": "Bader charges", "method": {"name": "r²SCAN, with Bader's analysis of the density", "program": "our DFT code", "known_error": "In our tests on over 100 crystals, our DFT code's and VASP's mean charges of an element differed by 0.01 e in the median, and by about 0.3 e at most, in perchlorates, where our DFT code's match a calculation with all the electrons."}, "notes": ["A Bader charge is not an oxidation state: in a salt it's usually smaller, and in an alloy it also counts how the atoms share the space.", "Our own script averages the atoms' charges, and gives any maximum of the density on a bond between two like atoms of a non-metal or metalloid to those atoms.", "Electrons between the atoms, as in an electride, count as an atom's unless the density has a maximum there."], "structure": {"cell": {"a": 6.591, "c": 5.408}, "sites": [["Zr", "8m", 0.1554, 0.3394, 0], ["Si", "2a", 0, 0, 0.25], ["As", "2c", 0.5, 0.5, 0.25]], "relaxed_in": "r²SCAN", "starting_structure": "a calculated one from the Alexandria database"}, "values": {"mean_charges_e": {"Zr": 0.8, "Si": -1.71, "As": -1.49}, "mean_basin_volumes_Å3": {"Zr": 18.5, "Si": 21.7, "As": 21.9}}, "ground_state": {"method": "r²SCAN", "program": "our DFT code", "energy_above_hull_meV_per_atom": 16, "magnetic_order": "none"}, "run_times": {"this_property": ["Our DFT code, r²SCAN single point with Bader charges (12 atoms, 384 k-points): 46 s on 4 vCPUs (AMD EPYC)."]}}